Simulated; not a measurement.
{"formula": "RhPd7Cu4", "space_group": "P-1", "property": "plasma frequency and Fermi velocity", "method": {"name": "r²SCAN", "program": "The DFT code and BoltzTraP2 26.3.1", "known_error": "In our tests on 28 metals, its plasma frequencies missed the measured ones by 13% in the median and were mostly too high, most of all in the magnets Fe and FeSn, at 1.7 and 2.6 times the measured."}, "notes": ["The sums over the Fermi surface are at 300 K, without spin–orbit coupling. The plasma frequency is Drude's, unscreened. All electrons are taken to have one mean free path λ, which isn't calculated. Correlations that make electrons heavier are left out.", "These are the figures of the magnetic order that is given, and can change much with that order.", "The remaining notes are on the crystal's structure and ground state.", "r²SCAN can give a metal moments that are too large, or that the real one lacks, and can choose the wrong order."], "caution": "Some of these results are doubtful; see the notes after them.", "structure": {"cell": {"a": 4.698, "b": 5.357, "c": 7.085, "alpha": 78.8, "beta": 71.67, "gamma": 89.78}, "sites": [["Rh", "1a", 0, 0, 0], ["Pd", "1c", 0, 0.5, 0], ["Pd", "2i", 0.1695, 0.9171, 0.3399], ["Pd", "2i", 0.3284, 0.3354, 0.6596], ["Pd", "2i", 0.4982, 0.7503, 0.9978], ["Cu", "2i", 0.1662, 0.4161, 0.3343], ["Cu", "2i", 0.3335, 0.8325, 0.6666]], "relaxed_in": "r²SCAN", "starting_structure": "a calculated one from the Alexandria database"}, "values": {"plasma_frequency_eV": 4.14, "rms_fermi_velocity_1e5_m_per_s": 3.14, "resistivity_times_mean_free_path_1e-16_ohm_m2": 11.0, "lowest_plasma_frequency_eV": 3.5, "highest_plasma_frequency_eV": 4.76, "resistivity_times_mean_free_path_along_best_axis_1e-16_ohm_m2": 8.59, "resistivity_times_mean_free_path_along_worst_axis_1e-16_ohm_m2": 14.7, "spin_polarisation_of_current_percent": 32}, "ground_state": {"method": "r²SCAN", "program": "dft", "energy_above_hull_meV_per_atom": 55, "magnetic_order": "ferromagnetic"}, "notes_on_the_results": {"notes": ["The plasma frequency is 4.76 eV at 23° from the normal to the ac plane, 4.07 at 14° from [1−1−1] and 3.50 at 18° from a, with a root mean square of 4.14.", "The resistivity times λ is 8.59 × 10⁻¹⁶ Ω m² at 23° from [11−1], 11.3 at 9° from [1−1−1] and 14.7 at 21° from a, with a harmonic mean of 11.0.", "The mean plasma frequency is 3.37 eV for the majority spin and 2.41 eV for the minority spin, which add in squares. In these sums the two spins have 0.33 and 0.59 states per eV and atom, with root-mean-square velocities of 4.28 and 2.28 × 10⁵ m/s. With one relaxation time, the current's spin polarisation is 32%, in favour of the majority spin.", "A check of the slopes at some points suggests that the interpolation makes the plasma frequency about 5% too low.", "The remaining notes are on the crystal's structure and ground state.", "The ground state leaves out spin–orbit coupling, which is strong on Rh, and can change or remove the moments, and with them the order and any gap."]}, "run_times": {"this_property": ["r²SCAN single point with band energies, 78 runs (12 atoms, 624 k-points, spin-polarised): from 84 s (bands at 330 k-points) to 5.1 min (bands at 322 k-points) on 16 vCPUs (Intel Xeon), summing to 3.0 h.", "BoltzTraP2, band interpolation and Boltzmann transport, 3 runs (12 atoms): from 12 s (23 bands, 242 irreducible k-points) to 24 s (24 bands, 1,924 irreducible k-points) on 4 vCPUs (AMD EPYC), summing to 52 s.", "BoltzTraP2, band interpolation and Boltzmann transport, 2 runs (12 atoms, 24 bands): 1.9 min (5,475 irreducible k-points) and 11 min (15,842 irreducible k-points) on 32 vCPUs (Intel Xeon).", "Together these used 54 vCPU-hours."]}}